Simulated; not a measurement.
{"formula": "K2PdCl4F2", "space_group": "I4/mmm", "property": "orbital make-up of the electronic states", "method": {"name": "r²SCAN, with Löwdin's projections of the states", "program": "our DFT code", "known_error": "In our tests on 61 crystals, our DFT code and VASP agreed within 0.05 eV on a centre and 1 point on a share nine times in ten, but another choice of orbitals often changes a share by 10 to 60% of itself, and typically moves a centre by 0.1 eV, or by 0.3 for an early metal's d and 0.7 for a metal's p."}, "notes": ["Our DFT code projects the states on free atoms' orbitals, made orthogonal by Löwdin's method, and our own script averages over energy, so counts and shares are approximate.", "A shell's centre is the mean energy of the middle 80% of its filled states, over all its element's atoms, and its marks are the means around their 10% and 90% points. Its count includes its share of the bonds, so a formally empty shell has one too.", "What a shell has below the lowest energy that is counted, as in the 2s bands of N, O and F, is left out, so its count can be short.", "Energies are from the valence-band top, and states are counted down to −12 eV, or −17 for K 3p. A shell may have gaps between its marks, so its centre is a mean and needn't be a level. Weight in a distant band can pull a mark far out, and the centre too.", "The shares of the highest filled and the lowest empty state are means over any states that are degenerate with them. Those within 0.3 eV can differ, since a flatter band nearby can outweigh that state.", "The rest of the states lies in shells that aren't named, such as most elements' outer s, or in no orbital, as between the atoms. Most metals' empty p shells aren't projected on, so their neighbours' counts and shares take in part of that weight.", "The remaining notes are on the crystal's structure and ground state.", "In our tests on compounds of Rh, Ir, Pd, Pt or Au with oxygen or a halogen, the gap in r²SCAN was typically 30 to 50% narrower than HSE06's, which may itself be too wide."], "values": {"filled_shells": {"K 3p": {"electrons_per_atom": 6.0, "centre_eV": -11.31, "lower_mark_eV": -11.4, "upper_mark_eV": -11.3}, "Pd 4d": {"electrons_per_atom": 8.0, "centre_eV": -3.44, "lower_mark_eV": -5.0, "upper_mark_eV": -0.5}, "Cl 3p": {"electrons_per_atom": 5.4, "centre_eV": -1.54, "lower_mark_eV": -3.9, "upper_mark_eV": -0.4}, "F 2p": {"electrons_per_atom": 5.6, "centre_eV": -2.44, "lower_mark_eV": -4.7, "upper_mark_eV": -0.8}}, "shares_within_0.3_eV_of_the_valence_band_top_percent": {"Cl 3p": 99, "Pd 4d": 1}, "shares_within_0.3_eV_of_the_conduction_band_bottom_percent": {"Cl 3p": 57, "Pd 4d": 37, "F 2p": 1, "the rest": 5}, "shares_of_the_highest_filled_state_percent": {"Cl 3p": 100}, "shares_of_the_lowest_empty_state_percent": {"Cl 3p": 55, "Pd 4d": 39, "F 2p": 1, "the rest": 6}}, "structure": {"cell": {"a": 6.748, "c": 9.105}, "sites": [["K", "4d", 0, 0.5, 0.25], ["Pd", "2a", 0, 0, 0], ["Cl", "8h", 0.2425, 0.2425, 0], ["F", "4e", 0, 0, 0.2127]], "relaxed_in": "r²SCAN", "starting_structure": "a calculated one from the Alexandria database"}, "ground_state": {"method": "r²SCAN", "program": "our DFT code", "energy_above_hull_meV_per_atom": 38, "magnetic_order": "none"}, "notes_on_the_results": {"notes": ["The highest energy at which K 3p holds most of the states is −11.21 eV, and the next band begins 5.80 eV above that."]}, "run_times": {"this_property": ["Our DFT code, r²SCAN single point with density of states (9 atoms, 6×6×6 k-mesh, 12×12×12 k-mesh for the density of states): 16 s on 16 vCPUs (Intel Xeon)."]}}